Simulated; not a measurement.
{"material": "amorphous SiO₂/largely crystalline HfO₂ with an oxide layer of 75% Ag and 25% Be", "family": "dipole layers between amorphous silica and largely crystalline hafnia", "design": {"dopant": "Be", "codopant": "Ag", "share": 75}, "added_cations_1e14_per_cm2": {"Ag": 5.44, "Be": 1.81}, "method": "Learned potentials made this structure. NEP89 quenched the two films, and PET-MAD relaxed them, and then, with every mass set to 25 u, melted the middle of the stack at 5000 K, held it at 3200 K for 4.5 ps, cooled it to 1400 K in 9 ps and then to 100 K, and relaxed it. r²SCAN at 500 eV (PAW, Γ point, dipole correction) then relaxed it for up to 12 steps, towards 0.12 eV/Å. Atoms tagged 0 stayed where the potentials put them, and those tagged 2 moved as one body. The undoped stacks' and crystalline oxides' values were calculated beforehand in the DFT code, with the same PAW files. A threshold shift is the vacuum step of a blank, which is the same stack with a layer of HfO₂, less this stack's.", "check_against_measurements": "This method missed its check: for six elements, differences between mean shifts were 0.32 V off, where 0.25 was allowed and predicting no change gives 0.44. That supports a large change's direction, and not its size. The other quantities are unchecked. No measured shift was compared for Ag. No measured shift was compared for Be.", "limits": "There is no silicon channel, gate metal or fixed charge, and the layer was put at the interface by hand. The potentials have no explicit long-range electrostatics. PET-MAD's energies favour large dipoles more than r²SCAN's do, so it probably exaggerates differences between layers. The slab's free faces can set its gap. The melt's height is fixed by an assumed volume for each oxide, which the added thickness mostly repeats.", "note": "This is one small glass. Its step scatters from glass to glass by 0.6 to 1.2 V, depending on the layer, so only the mean of many is a prediction. A state's shares are as the DFT code divides it among the atoms, and another division would give other shares.", "zero_of_the_shifts": "The blank only adds HfO₂ to HfO₂, which should shift nothing, yet its vacuum step lies 0.26 ± 0.05 V from that of the stack with no layer, for an unknown cause. So the zero of these shifts is unsure by about that much, and those from the blank were mostly more negative than the measured ones.", "threshold_shift_of_all_cells_V": {"mean": -0.872, "standard_error": 0.078, "cells": 122, "mean_from_the_stack_with_no_layer": -0.612}, "r2SCAN": {"vacuum_step_hafnia_less_silica_eV": -0.477, "slab_gap_eV": 1.467, "highest_filled_state_shares": {"Si": 0.0, "O": 0.34, "Hf": 0.04, "Ag": 0.62, "Be": 0.0}, "lowest_empty_state_shares": {"Si": 0.02, "O": 0.37, "Hf": 0.03, "Ag": 0.57, "Be": 0.01}, "threshold_shift_V": -0.918, "largest_force_left_eV_per_angstrom": 0.083, "dopants": {"Ag": {"effective_coordination_number": 2.41, "oxygen_bond_angstrom": 2.218, "share_of_its_oxygens_on_Si": 0.45, "share_of_its_oxygens_on_Hf": 0.73}, "Be": {"effective_coordination_number": 2.94, "oxygen_bond_angstrom": 1.562, "share_of_its_oxygens_on_Si": 0.17, "share_of_its_oxygens_on_Hf": 0.83}}, "Si_O_Si_bridges": 45, "oxygens_on_one_Si": 6, "O_O_bonds": 0}, "structure_from_the_learned_potentials": {"cell_angstrom": [10.5, 10.5, 28.0], "elements": "Si O O Si O O O O O O O O O O Si O O O O Si O Si O Si O O O Si O O Si O Si Si O O O O O Si O O Si Si Si Si Si O O O O O O Si Si O O O Si Si Si Si O O O O O O Si Si O O O O Hf O O Hf Hf O O Hf O O O O O Hf Hf O O Hf Hf O O Hf O O O O O Hf O O O Hf Hf Hf O O Hf O O O Hf O O O O O O O O Hf O Hf Hf Hf Hf O O O O O O O O Hf Hf Hf Hf O O O Ag Ag Ag O Be Ag O Be O Ag Ag O O", "tags": "1001111100110100100000001010110110011001000101000001100100111100111110012212212222211111122211212111212122211212122211221122112121112212122211111111111111111", "positions_angstrom": [[5.433, 5.396, 9.807], [6.033, 1.217, 6.216], [3.886, 8.082, 8.532], [3.362, 3.742, 13.534], [1.146, 1.201, 11.818], [9.939, 6.907, 11.279], [10.244, 0.28, 9.748], [6.148, 3.963, 10.103], [4.447, 2.524, 7.942], [1.002, 2.716, 5.179], [2.459, 3.154, 14.756], [7.829, 2.171, 11.047], [8.086, 0.843, 7.901], [1.358, 7.844, 9.578], [3.244, 1.565, 8.472], [6.092, 9.52, 7.748], [10.261, 4.614, 12.653], [9.304, 9.105, 7.95], [6.905, 5.936, 5.944], [1.547, 9.244, 5.783], [5.449, 5.414, 8.195], [9.769, 4.477, 8.411], [0.288, 3.91, 7.311], [2.596, 6.413, 5.906], [6.21, 6.704, 10.405], [10.462, 9.365, 5.503], [7.828, 10.126, 10.159], [6.982, 0.121, 6.918], [3.437, 5.365, 13.337], [1.93, 6.76, 11.844], [2.14, 1.703, 5.794], [8.282, 4.808, 11.086], [3.435, 6.174, 11.937], [4.805, 9.402, 8.719], [7.857, 9.764, 5.85], [8.66, 3.377, 8.939], [4.355, 7.519, 12.065], [8.753, 5.523, 7.721], [1.642, 5.239, 5.308], [2.637, 1.803, 11.613], [5.622, 3.816, 6.043], [9.032, 7.354, 5.887], [8.516, 5.862, 6.157], [7.753, 0.6, 11.482], [4.952, 2.414, 6.392], [0.064, 0.122, 11.354], [9.152, 8.893, 6.315], [4.192, 6.049, 5.886], [2.104, 0.169, 5.242], [2.278, 7.878, 5.201], [9.487, 4.816, 5.296], [2.921, 1.812, 10.018], [0.727, 9.164, 11.713], [5.515, 5.344, 6.559], [2.284, 7.912, 8.283], [5.318, 9.196, 10.286], [2.138, 6.531, 7.461], [2.01, 1.713, 7.43], [8.889, 10.344, 8.931], [0.849, 7.675, 11.083], [9.827, 5.268, 11.227], [7.7, 3.545, 10.236], [3.814, 0.082, 8.31], [1.738, 9.137, 7.386], [0.053, 4.909, 9.787], [9.203, 0.328, 12.215], [3.982, 5.41, 10.596], [3.675, 1.005, 12.588], [5.798, 7.989, 11.339], [0.465, 4.179, 5.721], [3.65, 2.209, 5.444], [3.051, 3.541, 17.751], [7.261, 10.209, 22.755], [2.013, 3.198, 22.772], [7.312, 8.288, 18.646], [2.013, 10.203, 22.76], [4.456, 6.695, 22.821], [2.152, 8.294, 18.559], [5.885, 3.198, 21.281], [9.7, 3.202, 22.818], [7.26, 3.206, 22.748], [0.64, 10.204, 21.288], [9.702, 6.706, 22.812], [4.214, 1.543, 15.817], [8.336, 6.42, 18.047], [9.417, 0.886, 18.524], [3.703, 9.096, 17.622], [9.897, 7.11, 17.018], [7.11, 4.931, 18.613], [2.013, 6.706, 22.771], [4.456, 3.193, 22.816], [0.642, 3.205, 21.297], [1.692, 5.02, 18.507], [3.055, 6.47, 18.253], [10.025, 4.953, 21.003], [5.43, 1.266, 13.896], [2.049, 8.451, 20.808], [6.466, 0.476, 12.386], [8.448, 3.484, 18.54], [6.669, 1.46, 17.024], [7.297, 8.453, 20.803], [4.887, 2.885, 17.392], [10.024, 8.454, 20.997], [5.782, 6.74, 14.906], [2.052, 4.956, 20.815], [8.555, 8.454, 22.385], [3.305, 1.446, 22.394], [5.166, 10.261, 17.125], [1.542, 1.25, 16.703], [7.299, 4.961, 20.799], [2.149, 1.605, 18.65], [4.456, 10.196, 22.819], [0.658, 6.774, 19.123], [9.702, 10.204, 22.811], [8.552, 1.453, 22.382], [7.296, 1.454, 20.797], [5.63, 10.016, 14.971], [7.176, 2.117, 14.556], [10.024, 1.457, 20.998], [4.769, 1.447, 20.997], [6.341, 10.142, 19.015], [9.131, 8.825, 17.949], [4.774, 4.95, 21.006], [3.304, 8.445, 22.394], [0.968, 3.184, 19.205], [6.833, 8.271, 14.747], [8.552, 4.953, 22.386], [10.314, 10.387, 17.141], [5.886, 10.199, 21.286], [4.1, 1.191, 18.364], [5.928, 3.138, 19.171], [5.999, 4.505, 16.972], [2.049, 1.458, 20.809], [4.772, 8.447, 21.003], [0.513, 5.394, 16.905], [7.262, 6.705, 22.765], [6.098, 6.717, 19.212], [0.643, 6.704, 21.294], [5.891, 6.7, 21.291], [3.308, 4.947, 22.399], [7.714, 1.698, 18.785], [6.756, 8.273, 12.598], [2.646, 3.322, 12.125], [8.724, 7.552, 15.361], [3.372, 9.4, 12.565], [8.76, 3.172, 13.528], [4.562, 6.554, 16.712], [6.486, 8.648, 16.86], [7.738, 1.324, 15.766], [0.644, 4.469, 14.955], [1.262, 10.242, 19.019], [2.635, 1.948, 15.761], [8.986, 0.472, 15.831], [9.126, 6.032, 13.969], [6.532, 4.668, 14.646], [0.922, 8.512, 16.926], [4.88, 3.231, 13.658]]}, "structure_after_r2SCAN": {"cell_angstrom": [10.5, 10.5, 28.0], "elements": "Si O O Si O O O O O O O O O O Si O O O O Si O Si O Si O O O Si O O Si O Si Si O O O O O Si O O Si Si Si Si Si O O O O O O Si Si O O O Si Si Si Si O O O O O O Si Si O O O O Hf O O Hf Hf O O Hf O O O O O Hf Hf O O Hf Hf O O Hf O O O O O Hf O O O Hf Hf Hf O O Hf O O O Hf O O O O O O O O Hf O Hf Hf Hf Hf O O O O O O O O Hf Hf Hf Hf O O O Ag Ag Ag O Be Ag O Be O Ag Ag O O", "tags": "1001111100110100100000001010110110011001000101000001100100111100111110012212212222211111122211212111212122211212122211221122112121112212122211111111111111111", "positions_angstrom": [[5.482, 5.488, 9.8], [6.033, 1.217, 6.216], [3.886, 8.082, 8.532], [3.458, 3.88, 13.337], [1.071, 1.356, 11.813], [10.049, 6.93, 11.297], [10.242, 0.366, 9.724], [6.186, 4.062, 10.149], [4.447, 2.524, 7.942], [1.002, 2.716, 5.179], [2.588, 3.273, 14.553], [7.843, 2.197, 10.993], [8.086, 0.843, 7.901], [1.356, 7.879, 9.57], [3.244, 1.565, 8.472], [6.092, 9.52, 7.748], [10.452, 4.61, 12.545], [9.304, 9.105, 7.95], [6.905, 5.936, 5.944], [1.547, 9.244, 5.783], [5.449, 5.414, 8.195], [9.769, 4.477, 8.411], [0.288, 3.91, 7.311], [2.596, 6.413, 5.906], [6.311, 6.79, 10.324], [10.462, 9.365, 5.503], [7.854, 10.106, 10.113], [6.982, 0.121, 6.918], [3.494, 5.504, 13.272], [2.087, 7.05, 11.877], [2.14, 1.703, 5.794], [8.37, 4.842, 11.084], [3.55, 6.372, 11.922], [4.805, 9.402, 8.719], [7.857, 9.764, 5.85], [8.666, 3.393, 8.938], [4.57, 7.624, 12.107], [8.753, 5.523, 7.721], [1.642, 5.239, 5.308], [2.588, 1.892, 11.584], [5.622, 3.816, 6.043], [9.032, 7.354, 5.887], [8.516, 5.862, 6.157], [7.731, 0.62, 11.395], [4.952, 2.414, 6.392], [0.036, 0.228, 11.341], [9.152, 8.893, 6.315], [4.192, 6.049, 5.886], [2.104, 0.169, 5.242], [2.278, 7.878, 5.201], [9.487, 4.816, 5.296], [2.871, 1.788, 9.998], [0.713, 9.285, 11.677], [5.515, 5.344, 6.559], [2.284, 7.912, 8.283], [5.332, 9.247, 10.256], [2.138, 6.531, 7.461], [2.01, 1.713, 7.43], [8.915, 10.36, 8.911], [0.901, 7.794, 11.096], [9.926, 5.299, 11.184], [7.728, 3.599, 10.246], [3.814, 0.082, 8.31], [1.738, 9.137, 7.386], [0.099, 4.946, 9.732], [9.155, 0.374, 12.181], [4.034, 5.589, 10.572], [3.612, 1.108, 12.575], [5.945, 8.085, 11.267], [0.465, 4.179, 5.721], [3.65, 2.209, 5.444], [3.278, 3.804, 17.433], [7.487, 10.491, 22.412], [2.239, 3.48, 22.43], [7.564, 8.538, 18.348], [2.239, 10.485, 22.418], [4.683, 6.977, 22.479], [2.37, 8.568, 18.243], [6.112, 3.48, 20.938], [9.927, 3.484, 22.476], [7.487, 3.488, 22.406], [0.866, 10.486, 20.946], [9.928, 6.988, 22.47], [4.396, 1.711, 15.547], [8.568, 6.677, 17.749], [9.639, 1.168, 18.18], [3.904, 9.351, 17.289], [10.164, 7.348, 16.764], [7.307, 5.204, 18.259], [2.239, 6.988, 22.428], [4.683, 3.475, 22.474], [0.869, 3.487, 20.955], [1.949, 5.274, 18.199], [3.29, 6.746, 17.956], [10.252, 5.235, 20.66], [5.503, 1.427, 13.676], [2.275, 8.733, 20.466], [6.346, 0.514, 12.131], [8.649, 3.759, 18.177], [6.875, 1.708, 16.696], [7.524, 8.735, 20.461], [5.104, 3.133, 17.076], [10.25, 8.736, 20.654], [6.052, 6.919, 14.639], [2.278, 5.238, 20.473], [8.782, 8.736, 22.043], [3.531, 1.728, 22.051], [5.387, 10.491, 16.86], [1.732, 1.439, 16.41], [7.525, 5.243, 20.457], [2.362, 1.862, 18.345], [4.682, 10.478, 22.476], [0.879, 7.056, 18.777], [9.928, 10.486, 22.469], [8.778, 1.735, 22.04], [7.522, 1.736, 20.454], [5.813, 10.185, 14.725], [7.312, 2.197, 14.207], [10.251, 1.739, 20.656], [4.995, 1.729, 20.655], [6.566, 10.408, 18.699], [9.382, 9.074, 17.66], [5.001, 5.232, 20.663], [3.531, 8.727, 22.052], [1.187, 3.453, 18.865], [7.084, 8.466, 14.538], [8.779, 5.235, 22.043], [10.52, 10.622, 16.823], [6.113, 10.481, 20.944], [4.305, 1.451, 18.064], [6.133, 3.416, 18.831], [6.216, 4.732, 16.614], [2.275, 1.74, 20.466], [4.999, 8.729, 20.661], [0.76, 5.635, 16.609], [7.488, 6.987, 22.422], [6.317, 6.984, 18.867], [0.869, 6.986, 20.951], [6.118, 6.982, 20.949], [3.534, 5.229, 22.056], [7.942, 1.974, 18.443], [7.01, 8.433, 12.404], [2.699, 3.449, 11.958], [8.993, 7.783, 15.091], [3.573, 9.476, 12.772], [8.946, 3.244, 13.378], [4.68, 6.786, 16.317], [6.721, 8.885, 16.589], [7.897, 1.477, 15.446], [0.618, 4.286, 14.938], [1.462, 10.501, 18.706], [2.831, 2.072, 15.49], [9.175, 0.673, 15.506], [9.324, 6.096, 13.879], [6.708, 4.838, 14.276], [1.162, 8.769, 16.59], [4.993, 3.4, 13.372]]}, "run_times": ["melt and quench of 2 cells with the learned potential PET-MAD, 64 runs (157 atoms): 2,013 to 5,368 s each on 4 vCPUs (AMD EPYC, Intel Xeon).", "r²SCAN relaxation, 124 runs (157 atoms): 107 to 749 s each on 16 vCPUs (AMD EPYC, Intel Xeon).", "HSE06 single point, 4 runs (157 atoms): 592 to 692 s each on 16 vCPUs (AMD EPYC)."]}